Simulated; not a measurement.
{"formula": "LaYIn2", "space_group": "Fm-3m", "property": "orbital make-up of the electronic states", "method": {"name": "r²SCAN, with Löwdin's projections of the states", "program": "our DFT code", "known_error": "In our tests on 61 crystals, our DFT code and VASP agreed within 0.05 eV on a centre and 1 point on a share nine times in ten, but another choice of orbitals often changes a share by 10 to 60% of itself, and typically moves a centre by 0.1 eV, or by 0.3 for an early metal's d and 0.7 for a metal's p."}, "notes": ["Our DFT code projects the states on free atoms' orbitals, made orthogonal by Löwdin's method, and our own script averages over energy, so counts and shares are approximate.", "A shell's centre is the mean energy of the middle 80% of its filled states, over all its element's atoms, and its marks are the means around their 10% and 90% points. Its count includes its share of the bonds, so a formally empty shell has one too.", "Energies are from the Fermi level, and states are counted down to −12 eV, or −17 for La 5d, Y 4d, In 5s and In 5p. A shell may have gaps between its marks, so its centre is a mean and needn't be a level. Weight in a distant band can pull a mark far out, and the centre too.", "Densities of states are of both spins, and are converged to about 5%, except beside narrow peaks and in dips. Those at the Fermi level are averaged over about 0.1 eV, so beside a steep edge they take in its tail.", "The rest of the states lies in shells that aren't named, such as most elements' outer s, or in no orbital, as between the atoms. Most metals' empty p shells aren't projected on, so their neighbours' counts and shares take in part of that weight.", "The d shells of La and Y are wide enough to take in part of the neighbours' states, so their weight in the filled states and at the Fermi level can be too high.", "The f shell of La is empty in the free atom, so its count is mixed in from other states, and its weight in the filled states and at the Fermi level depends much on the projection.", "These states are calculated without spin–orbit coupling, which would split In 5p."], "values": {"filled_shells": {"La 5d": {"electrons_per_atom": 2.4, "centre_eV": -2.06, "lower_mark_eV": -5.5, "upper_mark_eV": -0.3}, "La 4f": {"electrons_per_atom": 0.2, "centre_eV": -1.04, "lower_mark_eV": -3.1, "upper_mark_eV": -0.2}, "Y 4d": {"electrons_per_atom": 1.9, "centre_eV": -1.76, "lower_mark_eV": -5.4, "upper_mark_eV": -0.3}, "In 5s": {"electrons_per_atom": 1.2, "centre_eV": -5.58, "lower_mark_eV": -6.7, "upper_mark_eV": -3.3}, "In 5p": {"electrons_per_atom": 2.1, "centre_eV": -1.8, "lower_mark_eV": -4.4, "upper_mark_eV": -0.6}}, "states_at_the_fermi_level_per_eV_per_atom": 0.47, "mean_states_per_eV_per_atom_in_ranges_from_the_fermi_level": {"−1.5 to 0 eV": 0.66, "−0.3 to 0 eV": 0.56, "0 to 0.3 eV": 0.41, "0 to 1.5 eV": 1.12}, "shares_at_the_fermi_level_percent": {"Y 4d": 32, "La 5d": 30, "In 5p": 23, "In 5s": 5, "La 4f": 5, "the rest": 5}, "states_at_the_fermi_level_per_eV_per_atom_of_its_element": {"La 5d": 0.56, "La 4f": 0.092, "Y 4d": 0.61, "In 5s": 0.05, "In 5p": 0.22}}, "structure": {"cell": {"a": 7.719}, "sites": [["La", "4a", 0, 0, 0], ["Y", "4b", 0.5, 0.5, 0.5], ["In", "8c", 0.25, 0.25, 0.25]], "relaxed_in": "r²SCAN", "starting_structure": "a calculated one from the Alexandria database"}, "ground_state": {"method": "r²SCAN", "program": "our DFT code", "energy_above_hull_meV_per_atom": 28, "magnetic_order": "none"}, "notes_on_the_results": {"notes": ["Within 1.5 eV of the Fermi level the density of states, per eV and atom and averaged over about 0.1 eV, is highest (2.25) at +0.85 eV. It stays above half of that from +0.58 to +1.13 eV. Within 1.5 eV of the Fermi level it is lowest (0.35) at +0.30 eV."]}, "run_times": {"this_property": ["Our DFT code, r²SCAN single point with density of states (4 atoms, 8×8×8 k-mesh, 15×15×15 k-mesh for the density of states): 10 s on 4 vCPUs (AMD EPYC)."]}}